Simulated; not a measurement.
{"material": "amorphous Si₀.₈La₀.₂O₁.₉ on Ge", "family": "amorphous insulators on silicon, germanium and other cubic channels", "design": {"channel": "Ge", "host": "Si", "guest": "La", "share": 0.2, "nitrogen": 0}, "what": "one cell of amorphous Si₀.₈La₀.₂O₁.₉", "formula": "La8O76Si32", "method": "Quenched from the melt with the learned potential PET-MAD, which also gave the vibrations, and relaxed with its cell in r²SCAN (our DFT code). The gap with vibrations is from one snapshot, so its difference from the gap at rest is noisy. A gap is at Γ. It passes over one filled level for every 20 anions, and up to as many empty ones that are spread over fewer than ten atoms. The optical permittivity is from r²SCAN in VASP.", "check_against_measurements": {"summary": "This method failed its check, against internal photoemission from one group on 12 channels and photoemission from seven groups on silicon. Between channels, a change in the insulator's conduction edge over the channel's valence edge was 0.68 eV off (root mean square), where 0.5 was allowed and predicting no change gives 0.70. A change of insulator was 0.69 eV off for electrons, against 0.64, and 0.87 for holes, against 0.92. Without silica, both were about twice as far off as predicting no change. Against internal photoemission, the conduction edges of insulators other than silica lay 0.5 eV too low on silicon, on average, and 0.5 eV too high on germanium. Barriers for holes were 0.7 eV too high on average, and Al₂O₃'s and HfO₂'s on silicon 0.9 to 2.3 eV too high. Nine of the alloy channels weren't compared, SiGe among them. The channel's gap, which the barrier for electrons subtracts, is unchecked, as are the density, the permittivity and the bonds.", "properties": {}}, "caveats": ["By our own rule, a cell is partly crystallised if its cations' strongest Bragg peak is over half a perfect crystal's. Glassy ones have 0.15 to 0.4 of it, and some lie between.", "The hybrid's gaps of these glasses can miss those of real films by about 2 eV either way. Silica's is 9.9 eV against a measured 8.9 (Afanas'ev and Stesmans, 2000)."], "quench_ps": 13.8, "partly_crystallised": false, "density_g_cm3": 3.139, "optical_permittivity_zz": 2.506, "gap_ev": {"r2scan": 4.523, "hse06": 6.165, "dielectric_dependent_pbe0": 8.392, "dielectric_dependent_pbe0_with_vibrations": 8.2}, "cations": {"La": {"anions_around": 7.25, "median_bond_angstrom": 2.586}, "Si": {"anions_around": 4.0, "median_bond_angstrom": 1.627}}, "largest_force_left_ev_angstrom": 0.032, "structure_from_learned_potential": {"lattice_angstrom": [[12.012, 0.0, 0.0], [0.0, 12.012, 0.0], [0.0, 0.0, 12.012]], "sites_fractional": [["O", 0.9256, 0.2051, 0.653], ["Si", 0.1966, 0.5463, 0.209], ["O", 0.415, 0.1567, 0.4491], ["Si", 0.9153, 0.3468, 0.0571], ["Si", 0.1077, 0.1013, 0.29], ["O", 0.8635, 0.4388, 0.5837], ["O", 0.7437, 0.3417, 0.8113], ["Si", 0.7827, 0.3754, 0.5001], ["La", 0.8882, 0.6392, 0.6103], ["O", 0.5205, 0.0848, 0.0723], ["O", 0.5496, 0.5628, 0.3166], ["O", 0.0564, 0.7526, 0.3646], ["O", 0.3785, 0.3139, 0.8348], ["O", 0.2396, 0.414, 0.6849], ["Si", 0.4066, 0.0041, 0.0907], ["O", 0.8044, 0.7978, 0.1732], ["O", 0.8072, 0.837, 0.9251], ["Si", 0.9008, 0.244, 0.2968], ["O", 0.9251, 0.0059, 0.7589], ["O", 0.1313, 0.8426, 0.1802], ["O", 0.4619, 0.4483, 0.4793], ["Si", 0.1608, 0.6621, 0.6532], ["O", 0.831, 0.9684, 0.3751], ["Si", 0.1597, 0.3829, 0.0187], ["O", 0.076, 0.9793, 0.3381], ["O", 0.2413, 0.9744, 0.7275], ["Si", 0.6949, 0.2651, 0.7117], ["La", 0.3958, 0.7532, 0.2925], ["O", 0.2083, 0.4321, 0.1359], ["Si", 0.6101, 0.7757, 0.5045], ["O", 0.3984, 0.9153, 0.9899], ["La", 0.0757, 0.9122, 0.821], ["Si", 0.3462, 0.7904, 0.0013], ["O", 0.2276, 0.6592, 0.7743], ["O", 0.1575, 0.1879, 0.7176], ["Si", 0.5418, 0.811, 0.716], ["O", 0.103, 0.1049, 0.1571], ["O", 0.0718, 0.565, 0.6307], ["O", 0.9548, 0.6442, 0.2076], ["O", 0.3777, 0.1469, 0.6884], ["Si", 0.1267, 0.856, 0.316], ["O", 0.6065, 0.7643, 0.2522], ["Si", 0.8606, 0.0943, 0.6863], ["O", 0.66, 0.2245, 0.9773], ["Si", 0.2789, 0.1708, 0.4555], ["O", 0.3082, 0.0964, 0.0822], ["Si", 0.1209, 0.7602, 0.0739], ["Si", 0.6791, 0.8747, 0.9304], ["O", 0.8511, 0.3087, 0.403], ["O", 0.2402, 0.0727, 0.5434], ["O", 0.3965, 0.7064, 0.9119], ["O", 0.8144, 0.1491, 0.2532], ["Si", 0.36, 0.6524, 0.7967], ["Si", 0.8928, 0.7296, 0.9323], ["O", 0.4819, 0.7864, 0.4707], ["O", 0.1351, 0.0383, 0.9491], ["O", 0.2469, 0.8516, 0.3773], ["O", 0.7939, 0.4056, 0.0233], ["O", 0.8008, 0.0349, 0.5758], ["Si", 0.0041, 0.6303, 0.3341], ["O", 0.6291, 0.743, 0.6353], ["O", 0.5055, 0.9282, 0.6608], ["O", 0.8711, 0.8205, 0.5467], ["O", 0.0259, 0.411, 0.0176], ["O", 0.626, 0.8378, 0.0496], ["O", 0.3038, 0.5723, 0.2851], ["O", 0.4232, 0.9625, 0.2157], ["O", 0.2175, 0.4375, 0.9093], ["O", 0.6682, 0.8986, 0.4907], ["Si", 0.5564, 0.4406, 0.3856], ["Si", 0.6538, 0.646, 0.3088], ["Si", 0.5905, 0.1103, 0.9593], ["O", 0.1554, 0.6372, 0.116], ["O", 0.2334, 0.1357, 0.3312], ["O", 0.9242, 0.6925, 0.8107], ["O", 0.1025, 0.5362, 0.3105], ["O", 0.1193, 0.7909, 0.6485], ["O", 0.7452, 0.5966, 0.2252], ["La", 0.2978, 0.8566, 0.5715], ["Si", 0.6799, 0.8477, 0.1716], ["Si", 0.2466, 0.0997, 0.6806], ["Si", 0.1776, 0.1184, 0.0436], ["O", 0.9234, 0.3222, 0.189], ["O", 0.6833, 0.4438, 0.4376], ["O", 0.2611, 0.657, 0.5593], ["O", 0.0173, 0.1896, 0.339], ["O", 0.6022, 0.8203, 0.8348], ["O", 0.6847, 0.9754, 0.2116], ["O", 0.3703, 0.7378, 0.1178], ["O", 0.0065, 0.7761, 0.0003], ["O", 0.3933, 0.5231, 0.7946], ["O", 0.8372, 0.6426, 0.0217], ["O", 0.2112, 0.802, 0.9803], ["Si", 0.7454, 0.0482, 0.3091], ["La", 0.0632, 0.3286, 0.628], ["La", 0.5753, 0.0798, 0.5645], ["Si", 0.8062, 0.9222, 0.5003], ["O", 0.6859, 0.6867, 0.4341], ["O", 0.7344, 0.1378, 0.737], ["O", 0.5381, 0.338, 0.3018], ["O", 0.558, 0.2585, 0.7108], ["O", 0.7123, 0.2854, 0.5796], ["O", 0.4952, 0.1273, 0.8669], ["O", 0.2232, 0.2885, 0.4875], ["Si", 0.7651, 0.3006, 0.9399], ["La", 0.4889, 0.1643, 0.2699], ["O", 0.6418, 0.1007, 0.3797], ["O", 0.92, 0.5944, 0.4262], ["La", 0.2829, 0.4812, 0.4795], ["Si", 0.8364, 0.667, 0.1539], ["Si", 0.448, 0.2165, 0.7796], ["Si", 0.3011, 0.4217, 0.8023], ["O", 0.8852, 0.2408, 0.9715], ["O", 0.4271, 0.7355, 0.7106], ["O", 0.6711, 0.0091, 0.9265], ["O", 0.1758, 0.2506, 0.014]]}, "structure_after_r2scan": {"lattice_angstrom": [[11.895, 0.024, -0.313], [0.024, 11.828, -0.018], [-0.313, -0.018, 12.138]], "sites_fractional": [["O", 0.9128, 0.2166, 0.6676], ["Si", 0.2041, 0.5358, 0.2109], ["O", 0.4055, 0.1617, 0.4537], ["Si", 0.9144, 0.3525, 0.0663], ["Si", 0.0983, 0.1007, 0.2814], ["O", 0.8535, 0.4517, 0.5876], ["O", 0.7387, 0.3419, 0.8165], ["Si", 0.7778, 0.3784, 0.5034], ["La", 0.8977, 0.6522, 0.6064], ["O", 0.5149, 0.0926, 0.0751], ["O", 0.5472, 0.5708, 0.3112], ["O", 0.068, 0.745, 0.3463], ["O", 0.3794, 0.3056, 0.8455], ["O", 0.2458, 0.411, 0.6916], ["Si", 0.4067, 0.0043, 0.0922], ["O", 0.8105, 0.7962, 0.1789], ["O", 0.8164, 0.8481, 0.9334], ["Si", 0.8923, 0.253, 0.3013], ["O", 0.9187, 0.0036, 0.7546], ["O", 0.1661, 0.8371, 0.1794], ["O", 0.4675, 0.4593, 0.4797], ["Si", 0.1598, 0.6524, 0.6586], ["O", 0.8232, 0.9876, 0.3716], ["Si", 0.1616, 0.3794, 0.0183], ["O", 0.0722, 0.9728, 0.3192], ["O", 0.237, 0.9635, 0.7228], ["Si", 0.6879, 0.2681, 0.7132], ["La", 0.3979, 0.7575, 0.2865], ["O", 0.2196, 0.4205, 0.1376], ["Si", 0.6174, 0.7737, 0.5001], ["O", 0.3963, 0.9158, 0.9926], ["La", 0.0697, 0.9021, 0.8155], ["Si", 0.3579, 0.7839, 0.9998], ["O", 0.2433, 0.6646, 0.7711], ["O", 0.1489, 0.1782, 0.7142], ["Si", 0.5534, 0.8093, 0.709], ["O", 0.0947, 0.1139, 0.1503], ["O", 0.0707, 0.5513, 0.6499], ["O", 0.9523, 0.623, 0.207], ["O", 0.3702, 0.1428, 0.6892], ["Si", 0.1368, 0.8532, 0.3097], ["O", 0.6111, 0.7715, 0.2512], ["Si", 0.853, 0.099, 0.6876], ["O", 0.6516, 0.2351, 0.9824], ["Si", 0.2682, 0.1684, 0.459], ["O", 0.3034, 0.0955, 0.0924], ["Si", 0.1356, 0.754, 0.0744], ["Si", 0.6856, 0.8808, 0.9338], ["O", 0.857, 0.3104, 0.4163], ["O", 0.2325, 0.0661, 0.541], ["O", 0.4171, 0.7183, 0.9041], ["O", 0.7924, 0.1706, 0.2528], ["Si", 0.3771, 0.6501, 0.7968], ["Si", 0.8981, 0.7359, 0.9398], ["O", 0.4858, 0.7737, 0.4677], ["O", 0.1335, 0.025, 0.9527], ["O", 0.2532, 0.8554, 0.3846], ["O", 0.7938, 0.4156, 0.025], ["O", 0.7951, 0.0466, 0.5701], ["Si", 0.0134, 0.619, 0.3302], ["O", 0.6452, 0.7469, 0.6313], ["O", 0.5031, 0.9226, 0.65], ["O", 0.8781, 0.8337, 0.5354], ["O", 0.0273, 0.4106, 0.0246], ["O", 0.6319, 0.8314, 0.0447], ["O", 0.3111, 0.5692, 0.2896], ["O", 0.4266, 0.9592, 0.2151], ["O", 0.2184, 0.4372, 0.9128], ["O", 0.6666, 0.9017, 0.4824], ["Si", 0.5494, 0.4481, 0.3799], ["Si", 0.6565, 0.6488, 0.3045], ["Si", 0.5883, 0.115, 0.9676], ["O", 0.158, 0.6272, 0.1187], ["O", 0.2252, 0.1366, 0.3309], ["O", 0.9326, 0.7075, 0.8187], ["O", 0.1111, 0.5215, 0.308], ["O", 0.1011, 0.7754, 0.6483], ["O", 0.7402, 0.5953, 0.2187], ["La", 0.3003, 0.8461, 0.5749], ["Si", 0.6845, 0.8493, 0.1688], ["Si", 0.24, 0.0916, 0.6779], ["Si", 0.1719, 0.1145, 0.0423], ["O", 0.9203, 0.3357, 0.1989], ["O", 0.6815, 0.4396, 0.4244], ["O", 0.2504, 0.6486, 0.5606], ["O", 0.0066, 0.1828, 0.3344], ["O", 0.6145, 0.831, 0.8279], ["O", 0.6854, 0.9808, 0.2001], ["O", 0.3901, 0.7228, 0.111], ["O", 0.0129, 0.7774, 0.0139], ["O", 0.402, 0.5175, 0.8116], ["O", 0.8363, 0.6465, 0.0198], ["O", 0.2199, 0.7843, 0.9773], ["Si", 0.7299, 0.0616, 0.3015], ["La", 0.058, 0.334, 0.6368], ["La", 0.5729, 0.0829, 0.557], ["Si", 0.8046, 0.9344, 0.4922], ["O", 0.6955, 0.6858, 0.4311], ["O", 0.7247, 0.136, 0.7336], ["O", 0.5127, 0.3476, 0.2969], ["O", 0.5495, 0.2603, 0.711], ["O", 0.7027, 0.2934, 0.5827], ["O", 0.4975, 0.119, 0.8651], ["O", 0.212, 0.2868, 0.4913], ["Si", 0.7598, 0.3062, 0.9464], ["La", 0.4526, 0.1754, 0.268], ["O", 0.6219, 0.1044, 0.3677], ["O", 0.9423, 0.5912, 0.4309], ["La", 0.2853, 0.4761, 0.4796], ["Si", 0.8351, 0.6627, 0.1523], ["Si", 0.4455, 0.2115, 0.7806], ["Si", 0.3051, 0.4181, 0.812], ["O", 0.8793, 0.242, 0.9855], ["O", 0.4468, 0.7193, 0.7047], ["O", 0.6767, 0.0166, 0.9438], ["O", 0.173, 0.2456, 0.0027]]}, "run_times": ["r²SCAN and HSE06 on the channel's crystal in our DFT code (8 atoms): 44 s on 16 vCPUs (Intel Xeon).", "melt, quench and vibrations of the glass with PET-MAD, 6 runs (116 atoms): 2,178 to 2,872 s each on 4 vCPUs (AMD EPYC).", "r²SCAN relaxation of the glass in our DFT code, 6 runs (116 atoms): 149 to 492 s each on 16 vCPUs (AMD EPYC).", "levels of the glass in our DFT code, once with HSE06 and twice with dielectric-dependent PBE0, 6 runs (116 atoms): 288 to 485 s each on 16 vCPUs (AMD EPYC, Intel Xeon).", "melt and quench of the insulator on the channel with PET-MAD, 10 runs (249 atoms): 640 to 3,905 s each on 16 vCPUs (AMD EPYC, Intel Xeon).", "r²SCAN relaxation of the stack in our DFT code, 10 runs (249 atoms): 284 to 682 s each on 16 vCPUs (AMD EPYC, Intel Xeon)."]}